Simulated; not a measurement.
{"formula": "Li2Sc2Au2InAl", "space_group": "P-4m2", "property": "electric field gradients and quadrupole couplings", "method": {"name": "r²SCAN", "program": "dft", "known_error": "These runs use's own PAW data, which differ from the ground state's."}, "notes": ["The gradients are for atoms at rest. Vzz is the tensor's principal value of largest size. A coupling is the size of eQVzz/h, for the isotope's tabulated quadrupole moment Q (Stone, IAEA, INDC(NDS)-0833, 2021). A site's number counts its element's sites in the structure's order.", "Spin–orbit coupling is left out, which can move the gradients at and beside Au and In. In our tests it moved some heavy elements' by next to nothing, and Bi's in Bi₂Se₃ by over half.", "The remaining notes are on the crystal's structure and ground state.", "In an intermetallic compound, boride, carbide or silicide of a transition metal, the gap in r²SCAN can be too wide as well as too narrow."], "caution": "Some of these results are doubtful; see the notes after them.", "structure": {"cell": {"a": 4.594, "c": 6.514}, "sites": [["Li", "2g", 0, 0.5, 0.2588], ["Sc", "1a", 0, 0, 0], ["Sc", "1c", 0.5, 0.5, 0.5], ["Au", "2g", 0, 0.5, 0.7328], ["In", "1b", 0.5, 0.5, 0], ["Al", "1d", 0, 0, 0.5]], "relaxed_in": "r²SCAN", "starting_structure": "a calculated one from the Open Quantum Materials Database"}, "values": {"sites": {"Li": {"Vzz_1e21_V_per_m2": 0.022, "asymmetry": 0.71, "isotope": "7Li", "quadrupole_coupling_size_MHz": 0.021, "highest_NQR_line_MHz": 0.011}, "Sc1": {"Vzz_1e21_V_per_m2": -0.6, "asymmetry": 0.0, "isotope": "45Sc", "quadrupole_coupling_size_MHz": 3.2, "highest_NQR_line_MHz": 0.686}, "Sc2": {"Vzz_1e21_V_per_m2": 0.79, "asymmetry": 0.0, "isotope": "45Sc", "quadrupole_coupling_size_MHz": 4.21, "highest_NQR_line_MHz": 0.902}, "Au": {"Vzz_1e21_V_per_m2": -7.2, "asymmetry": 0.96, "Vzz_axis": "at right angles to c", "isotope": "197Au", "quadrupole_coupling_size_MHz": 95.3, "highest_NQR_line_MHz": 54.4}, "In": {"Vzz_1e21_V_per_m2": 0.24, "asymmetry": 0.0, "isotope": "115In", "quadrupole_coupling_size_MHz": 4.46, "highest_NQR_line_MHz": 0.744}, "Al": {"Vzz_1e21_V_per_m2": 0.011, "asymmetry": 0.0, "isotope": "27Al", "quadrupole_coupling_size_MHz": 0.038, "highest_NQR_line_MHz": 0.011}}}, "ground_state": {"method": "r²SCAN", "program": "dft", "energy_above_hull_meV_per_atom": 0, "magnetic_order": "none"}, "notes_on_the_results": {"notes": ["By Löwdin's projections in the DFT code, Au's d orbitals hold 9.53 electrons, and dxy + dx²−y² − (dxz + dyz)/2 − dz² is 0.00, with z along the axis of Vzz. These counts move charge from anions to cations, so they compare only between sites with like neighbours, and to about 0.03 electron. A positive imbalance makes Vzz more positive, but uneven p orbitals, which aren't counted, often outweigh it.", "The gradient at Au is less sure than the known error says. Those of linear gold(I) were 11 to 38% too small, and those of square-planar gold(III) up to 1.9 mm/s off, most of all where the measured one is near zero.", "Where the asymmetry is near 1, Vzz's sign and axis say little."]}, "run_times": {"this_property": ["r²SCAN single point with electric field gradients (8 atoms, 256 k-points): 15 s on 4 vCPUs (Intel Xeon).", "r²SCAN single point (8 atoms, 256 k-points): 20 s on 4 vCPUs (Intel Xeon).", "Together these used 2.3 vCPU-minutes."]}}